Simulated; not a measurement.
{"formula": "CoPdRhS4", "space_group": "Imma", "property": "band gap", "method": {"name": "HSE06, without phonons or spin–orbit coupling", "program": "dft", "known_error": "In our tests HSE06 closed several narrow gaps, of up to 0.3 eV, and an optical one of 0.75 eV. A zero can also be false where the real crystal has a lower symmetry."}, "notes": ["The calculation keeps the crystal's symmetry, so it could miss a gap that needs orbitals or charges to order, or atoms to pair."], "structure": {"cell": {"a": 6.804, "b": 7.063, "c": 9.578}, "sites": [["Co", "4c", 0.25, 0.25, 0.25], ["Pd", "4e", 0, 0.25, 0.6322], ["Rh", "4a", 0, 0, 0], ["S", "8h", 0, 0.0374, 0.2451], ["S", "8i", 0.2268, 0.25, 0.0149]], "relaxed_in": "r²SCAN", "starting_structure": "a calculated one from the Alexandria database"}, "values": {"band_gap_eV": 0.0}, "ground_state": {"method": "r²SCAN", "program": "dft", "energy_above_hull_meV_per_atom": 45, "band_gap_eV": 0.0, "magnetic_order": "none"}, "run_times": {"this_property": ["HSE06 single point with band energies (14 atoms, 4×4×4 k-mesh, bands at 10 k-points): 45 s on 16 vCPUs (AMD EPYC).", "HSE06 single point (14 atoms, 4×4×4 k-mesh): 23 s on 16 vCPUs (AMD EPYC).", "Together these used 18 vCPU-minutes."]}}